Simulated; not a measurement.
{"title": "Dissociative adsorption, on bare Rh(111): AlCl₃ monomer dissociates at its bond to Cl", "sort": "dissociative adsorption", "process": "Steps of this sort occur in chemical vapour and atomic layer deposition. These molecules and this surface are one of many combinations that were calculated for comparison, and need not be a working process.", "equation": "AlCl₃ → AlCl₂* + Cl*", "notation": "A star marks what is bound to the surface. AlCl₃ arrives as a monomer. Such compounds can form dimers or chains, and the energies leave out what it takes to part those.", "surface": "bare Rh(111)", "molecules": ["AlCl₃, aluminium trichloride"], "series": [{"series": "on several surfaces: AlCl₃ monomer dissociates at its bond to Cl", "what_changes": "the surface", "here": "bare Rh(111)"}, {"series": "on bare Rh(111): MCl₃ dissociates at its bond to Cl", "what_changes": "the central atom M", "here": "Al (monomer)"}, {"series": "on bare Rh(111): AlL₃ dissociates at its bond to L", "what_changes": "the ligand L", "here": "Cl (monomer)"}], "method": {"slab": "The slab was cut from the bulk crystal, with 4 atomic layers. The lowest 2 are held at the bulk's places. The cell has r²SCAN+rVV10's own lattice constants. For this record DFT relaxed all but the 32 held atoms of the slab's 64 (Rh₆₄), in a periodic cell of 10.71 by 10.71 Å at 120° (0.99 nm²) that is 22.5 Å high.", "dft": "Plane-wave PAW DFT in our DFT code, with a cutoff of 510 eV (around which the plane waves fade out), a 3×3 mesh of k-points centred on Γ, Gaussian smearing of 0.2 eV and a dipole correction. Each gas is one molecule in a box, at the same cutoff. Structures were converged on r²SCAN+rVV10's own forces, to 0.03 eV/Å unless a doubt says otherwise, by our optimiser, in which a learned potential only chooses the next point. Each energy is then a single point with a search for lower electronic states, magnetic ones included. That search keeps the metal's magnetic order. The values in rev-vdW-DF2 and RPBE are such single points on r²SCAN+rVV10's structures, and not those methods' own minima or saddles. RPBE has no dispersion term, so can put a state that dispersion binds, as it does a large adsorbed molecule, far too high.", "search": "Paths were searched with the potential PET-MAD (PET-MAD-S 1.6, learned from r²SCAN without spin), with D3(BJ) added. From 4 choices of reacting atoms it relaxed 219 poses with the bonds half made, tried to climb from 31 of them to saddles, and drove the bonds from 20 other starts, and found 47 paths, repeats included. The choices were of these sorts: over one Rh atom; with the molecule's Al brought to a Rh atom bonded to nine Rh, and its Cl to a Rh atom bonded to nine Rh. A second learned potential made 156 further searches for saddles and relaxed 200 poses of the adsorbed gas. 9 of the lowest paths were then tried in DFT. The record gives one that runs downhill from the gas if there is one, and otherwise the lowest, preferring those without side reactions. Each saddle has a negative curvature in DFT, and was followed down on both sides. A lower path, or another reaction altogether, may exist. Any barrier between the gas and the path's start wasn't searched for in DFT.", "zero_point_terms": "They are harmonic, from the vibrations of 6 atoms at and around the reacting bonds, with all the others held. Each is for r²SCAN+rVV10's own states, and needn't suit a method whose value is between others.", "warnings": "The optimiser's points go through the program's interface for dynamics, which can warn of a trajectory's energy whenever the search jumps to an unrelated structure. A real change of electronic state at a given structure shows against its single point, and is then listed as a doubt."}, "known_errors": ["This sort of step missed our check against measurements. Against 10 barriers from the gas to the dissociation of H₂, CH₄ and NH₃ on elemental metals, derived from experiments, r²SCAN+rVV10 was off by 0.34 eV on average (55% of their mean size), and too low in 9. Of 24 differences over 0.3 eV between those cases, r²SCAN+rVV10 had the right sign in 24, and was off by 0.26 eV (35%) on average. Most of the references are for a rigid face, where ours relaxes. That of H₂ on Ru is on the way in from the gas, where ours is a later saddle. No precursor was checked.", "In 97 random steps of this kind, searched with one potential, a second search with twice the tries found a path more than 0.1 eV lower, or one with no barrier, in 16, where barriers averaged 0.9 eV. Three slower ones hadn't ended, and neither search can find a mechanism that wasn't among its routes.", "On our structures, mostly of non-metals, VASP's single points repeated 133 of r²SCAN+rVV10's barriers to 0.008 eV on average (1% of their mean size), and 159 reaction energies to 0.012 eV (1%). A finer k-mesh moved such values by under 0.01 eV on average (under 1%), and by 0.17 eV at most.", "Energies are electronic ones, extrapolated to no smearing, with no zero-point, thermal or entropy terms and no spin–orbit coupling. They hold for this slab and coverage, and the slab's size wasn't varied for this case."], "doubts": ["Some of these results are doubtful; see the notes after them."], "reacting_bonds": {"site_and_mechanism": "with the molecule's Al brought to a Rh atom bonded to nine Rh, and its Cl to a Rh atom bonded to nine Rh", "bonds_to_break": ["Al65–Cl67"], "pairs_that_the_search_drew_together": ["Al65–Rh55", "Cl67–Rh56"]}, "outcome": "One saddle was found on the path.", "values": [{"quantity": "barrier", "definition": "The energy of the saddle less that of the path's start.", "eV": {"r²SCAN+rVV10": 0.09, "rev-vdW-DF2": 0.09, "RPBE": 0.16}, "agreement": "The slab's 2 methods with dispersion span 0.00 eV.", "zero_point_term_to_add_eV": {"r²SCAN+rVV10": -0.01}}, {"quantity": "saddle's energy from the gas", "definition": "The energy of the saddle less that of the reactants apart. It's negative where the saddle lies below the gas's level.", "eV": {"r²SCAN+rVV10": -2.41, "rev-vdW-DF2": -2.02, "RPBE": -0.74}, "agreement": "The slab's 2 methods with dispersion agree on the sign, and span 0.39 eV, or 16% of r²SCAN+rVV10's value. RPBE, without dispersion, has the same sign as r²SCAN+rVV10.", "zero_point_term_to_add_eV": {"r²SCAN+rVV10": 0.0}}, {"quantity": "reverse barrier", "definition": "The energy of the saddle less that of the path's end.", "eV": {"r²SCAN+rVV10": 0.19, "rev-vdW-DF2": 0.2, "RPBE": 0.11}, "agreement": "The slab's 2 methods with dispersion span 0.01 eV, or 5% of r²SCAN+rVV10's value.", "zero_point_term_to_add_eV": {"r²SCAN+rVV10": -0.01}}, {"quantity": "adsorption energy", "definition": "The energy of the path's start less that of the reactants apart. It's negative where the gas binds, before it reacts. Only places near the reacting sites were searched.", "eV": {"r²SCAN+rVV10": -2.5, "rev-vdW-DF2": -2.1, "RPBE": -0.89}, "agreement": "The slab's 2 methods with dispersion agree on the sign, and span 0.40 eV, or 16% of r²SCAN+rVV10's value. RPBE, without dispersion, has the same sign as r²SCAN+rVV10.", "zero_point_term_to_add_eV": {"r²SCAN+rVV10": 0.01}}, {"quantity": "reaction energy", "definition": "The energy of the path's end less that of the reactants apart. It's negative where the step releases energy. The product is the minimum in which this path ends, and may not be the lowest.", "eV": {"r²SCAN+rVV10": -2.6, "rev-vdW-DF2": -2.21, "RPBE": -0.85}, "agreement": "The slab's 2 methods with dispersion agree on the sign, and span 0.39 eV, or 15% of r²SCAN+rVV10's value. RPBE, without dispersion, has the same sign as r²SCAN+rVV10.", "zero_point_term_to_add_eV": {"r²SCAN+rVV10": 0.01}}, {"quantity": "reaction energy to the lowest product found", "definition": "The same equation's energy, to the lowest product of a separate search over sites and conformers, which a learned potential proposed and DFT relaxed. No path to that product was calculated. This case's series take this value. Its route or site, before it relaxed: with the molecule's Al brought to a Rh atom bonded to nine Rh, and its Cl to a Rh atom bonded to nine Rh. In it Al65 is bonded to Cl66, Cl68, Rh51, Rh50 and Rh62; Cl67 is bonded to Rh56, Rh57 and Rh53.", "eV": {"r²SCAN+rVV10": -2.71, "rev-vdW-DF2": -2.34, "RPBE": -0.99}, "agreement": "The slab's 2 methods with dispersion agree on the sign, and span 0.37 eV, or 14% of r²SCAN+rVV10's value. RPBE, without dispersion, has the same sign as r²SCAN+rVV10."}], "rate_constants": {"about": "log₁₀ of rates in s⁻¹ over one saddle at one site, by harmonic transition-state theory. Each takes its method's energies, and r²SCAN+rVV10's quantum vibrations of the atoms that the zero-point terms cover, with those under 50 cm⁻¹ raised to that. The spread is that of the methods with dispersion. It isn't the whole error, since tunnelling, other paths, anharmonic motion and the other atoms' entropy are left out. None is given where a barrier is too low for the theory, or from a molecule that the method binds by under 3kT. They haven't been checked against measurements, and aren't rates of growth or etching.", "tables": [{"of": "From the path's start over the saddle. The molecule can desorb instead, so this doesn't rank gases by how readily they react.", "rates": [{"celsius": 100, "log10_per_second": {"r²SCAN+rVV10": 11.3, "rev-vdW-DF2": 11.3, "RPBE": 10.4}, "spread_in_decades": 0.0}, {"celsius": 200, "log10_per_second": {"r²SCAN+rVV10": 11.6, "rev-vdW-DF2": 11.5, "RPBE": 10.8}, "spread_in_decades": 0.1}, {"celsius": 300, "log10_per_second": {"r²SCAN+rVV10": 11.7, "rev-vdW-DF2": 11.7, "RPBE": 11.1}, "spread_in_decades": 0.0}, {"celsius": 400, "log10_per_second": {"r²SCAN+rVV10": 11.8, "rev-vdW-DF2": 11.8, "RPBE": 11.3}, "spread_in_decades": 0.0}]}, {"of": "Backwards from the path's end over the saddle.", "rates": [{"celsius": 100, "log10_per_second": {"r²SCAN+rVV10": 10.1, "rev-vdW-DF2": 10.0, "RPBE": 11.2}, "spread_in_decades": 0.1}, {"celsius": 200, "log10_per_second": {"r²SCAN+rVV10": 10.7, "rev-vdW-DF2": 10.6, "RPBE": 11.5}, "spread_in_decades": 0.1}, {"celsius": 300, "log10_per_second": {"r²SCAN+rVV10": 11.0, "rev-vdW-DF2": 10.9, "RPBE": 11.7}, "spread_in_decades": 0.1}, {"celsius": 400, "log10_per_second": {"r²SCAN+rVV10": 11.3, "rev-vdW-DF2": 11.2, "RPBE": 11.8}, "spread_in_decades": 0.1}]}]}, "notes": ["In rev-vdW-DF2 the atoms' moments differ much from r²SCAN+rVV10's in the surface before the step, the path's start, the saddle and the path's end.", "In RPBE the atoms' moments differ much from r²SCAN+rVV10's in the surface before the step, the path's start, the saddle and the path's end."], "states": {"about": "All of these are r²SCAN+rVV10's, unless a key names another method. An atom's number is its place in the cell, and a bonded neighbour is any atom within about 1.3 times the sum of the covalent radii, which at a saddle can be a mere contact. Energies count from the surface before the step, with any arriving gas far away. An imaginary wavenumber is from DFT's curvature along a direction that the optimiser's model gave, so its size is a lower limit. Atoms' moments are Hirshfeld's. Where a molecule has no bound empty level, its LUMO is a state of its box. A d band's centre is taken from 10 eV below the Fermi level to 5 eV above. The dipole is the whole cell's, and is positive where its positive end is on top.", "in_order": [{"state": "the surface before the step", "is": "a minimum", "bonded_neighbours_Å": {"Rh55": "9 Rh at 2.66 to 2.68", "Rh56": "9 Rh at 2.66 to 2.68"}, "bader_charges_e": {"Rh55": -0.05, "Rh56": -0.05}, "moments_muB": {"cell": 0.5, "Rh55": -0.46, "Rh56": -0.46}, "work_function_eV": 5.22, "d_band_centres_from_the_fermi_level_eV": {"Rh55": -1.95, "Rh56": -1.95}, "cell's_moment_by_method_muB": {"r²SCAN+rVV10": 0.5, "rev-vdW-DF2": 0.0, "RPBE": 0.0}, "dipole_e_Å": 0.01}, {"state": "the arriving gas", "is": "a molecule of AlCl₃", "lengths_Å": {"Al65–Cl67": 2.07}, "bonded_neighbours_Å": {"Al65": "Cl67 2.07, Cl68 2.07, Cl66 2.07", "Cl67": "Al65 2.07"}, "bader_charges_e": {"Al65": 2.44, "Cl67": -0.81}, "homo_lumo_gap_eV": {"r²SCAN+rVV10": 6.51}}, {"state": "the path's start", "is": "a minimum", "energy_eV": -2.5, "lengths_Å": {"Al65–Cl67": 2.24, "Al65–Rh55": 2.81, "Cl67–Rh56": 2.44}, "bonded_neighbours_Å": {"Rh55": "Cl66 2.44, 9 Rh at 2.67 to 2.75, Al65 2.81", "Rh56": "Cl67 2.44, 9 Rh at 2.67 to 2.75, Al65 2.82", "Al65": "Cl68 2.11, Cl67 2.24, Cl66 2.24, Rh51 2.43, Rh55 2.81, Rh56 2.82", "Cl67": "Al65 2.24, Rh56 2.44"}, "bader_charges_e": {"Rh55": 0.01, "Rh56": 0.01, "Al65": 2.36, "Cl67": -0.68, "sum over the atoms from the gas": 0.19}, "moments_muB": {"cell": 0.98, "Rh55": -0.19, "Rh56": -0.19, "Al65": 0.0, "Cl67": -0.01}, "work_function_eV": 5.7, "dipole_e_Å": -0.26, "other_bonds_since_the_reactants": "Rh51–Al65, Rh55–Cl66 and Rh56–Al65 formed"}, {"state": "the saddle", "is": "a saddle", "energy_eV": -2.41, "lengths_Å": {"Al65–Cl67": 2.53, "Al65–Rh55": 2.89, "Cl67–Rh56": 2.4}, "imaginary_wavenumber_per_cm": 86, "bonded_neighbours_Å": {"Rh55": "Cl66 2.46, 9 Rh at 2.66 to 2.74, Al65 2.89", "Rh56": "Cl67 2.40, Al65 2.50, 9 Rh at 2.66 to 2.74", "Al65": "Cl68 2.10, Cl66 2.22, Cl67 2.53, Rh51 2.46, Rh56 2.50, Rh55 2.89", "Cl67": "Rh56 2.40, Rh57 2.73, Al65 2.53"}, "bader_charges_e": {"Rh55": 0.05, "Rh56": -0.22, "Al65": 2.31, "Cl67": -0.57, "sum over the atoms from the gas": 0.24}, "moments_muB": {"cell": 1.02, "Rh55": -0.19, "Rh56": -0.17, "Al65": 0.0, "Cl67": -0.03}, "work_function_eV": 5.65, "dipole_e_Å": -0.24, "other_bonds_since_the_reactants": "Rh51–Al65, Rh55–Cl66, Rh56–Al65 and Rh57–Cl67 formed"}, {"state": "the path's end", "is": "a minimum", "energy_eV": -2.6, "lengths_Å": {"Al65–Cl67": 3.28, "Al65–Rh55": 2.77, "Cl67–Rh56": 2.43}, "bonded_neighbours_Å": {"Rh55": "Cl66 2.47, 9 Rh at 2.65 to 2.76, Al65 2.77", "Rh56": "Cl67 2.43, Al65 2.53, 9 Rh at 2.68 to 2.76", "Al65": "Cl68 2.10, Cl66 2.22, Rh51 2.38, Rh56 2.53, Rh55 2.77", "Cl67": "Rh57 2.41, Rh56 2.43, Rh53 2.43"}, "bader_charges_e": {"Rh55": 0.02, "Rh56": -0.27, "Al65": 2.26, "Cl67": -0.41, "sum over the atoms from the gas": 0.34}, "moments_muB": {"cell": 1.56, "Rh55": -0.18, "Rh56": -0.17, "Al65": 0.0, "Cl67": -0.02}, "work_function_eV": 5.57, "dipole_e_Å": -0.19, "other_bonds_since_the_reactants": "Rh51–Al65, Rh53–Cl67, Rh55–Cl66, Rh56–Al65 and Rh57–Cl67 formed"}]}, "structures": {"about": "Positions in Å of the reacting groups and the atoms that hold them, with the vacuum along +z. The slab is periodic in its plane, so two bonded atoms may be printed a cell apart. The minima and saddles are r²SCAN+rVV10's.", "the path's start": "Rh51 2.66 1.53 12.51; Rh53 2.67 6.20 12.49; Rh55 5.39 1.53 12.59; Rh56 4.02 3.90 12.59; Rh57 5.37 6.20 12.49; Al65 3.60 2.07 14.68; Cl66 5.67 1.28 15.00; Cl67 3.93 4.26 15.01; Cl68 2.32 1.32 16.18", "the saddle": "Rh51 2.65 1.52 12.52; Rh53 2.64 6.21 12.49; Rh55 5.38 1.53 12.60; Rh56 4.02 3.90 12.55; Rh57 5.39 6.20 12.52; Al65 3.54 2.52 14.58; Cl66 5.47 1.53 15.06; Cl67 4.34 4.92 14.69; Cl68 2.22 2.52 16.22", "the path's end": "Rh51 2.63 1.50 12.50; Rh53 2.64 6.21 12.52; Rh55 5.39 1.52 12.60; Rh56 4.02 3.85 12.62; Rh57 5.40 6.22 12.52; Al65 3.57 2.28 14.54; Cl66 5.58 1.47 15.06; Cl67 4.05 5.51 14.38; Cl68 2.51 2.75 16.29"}, "notes_on_the_results": {"doubts": ["In r²SCAN+rVV10 this slab is slightly lower with weak magnetic moments, which are probably an artefact of the functional."]}, "run_times": ["search for the step's paths with the learned potential PET-MAD and D3(BJ) (68 atoms): 1,130 s on 16 vCPUs (AMD EPYC).", "first guesses at the step's saddles with the learned potential PET-MAD and D3(BJ) (68 atoms): 351 s on 16 vCPUs (AMD EPYC).", "searches for saddles and their ends with a learned potential, and not DFT, 3 runs (68 atoms): 8 to 75 s each on one shared H100.", "turning groups about their bonds, with no energies: 2 s on 4 vCPUs (AMD EPYC).", "relaxations with a learned potential, and not DFT, 2 runs (68 atoms): 11 to 32 s each on one shared H100.", "checks of the proposed structures with the learned potential PET-MAD and D3(BJ), 2 runs (68 atoms): 15 to 69 s each on 8 vCPUs (AMD EPYC, Intel Xeon).", "r²SCAN+rVV10 relaxation in our DFT code, with the learned potential PET-MAD choosing the steps, 10 runs (64 to 68 atoms): 109 to 1,377 s each on 16 vCPUs (AMD EPYC, AMD EPYC 9755, Intel Xeon).", "r²SCAN+rVV10 single point in our DFT code, with a search for lower electronic states, 13 runs (64 to 68 atoms): 333 to 1,765 s each on 16 vCPUs (AMD EPYC, Intel Xeon).", "r²SCAN+rVV10 relaxation of a molecule in our DFT code, with the learned potential PET-MAD choosing the steps (4 atoms): 19 s on 8 vCPUs (AMD EPYC).", "r²SCAN+rVV10 single point of a molecule in our DFT code, with a search for lower electronic states (4 atoms): 19 s on 8 vCPUs (AMD EPYC).", "r²SCAN+rVV10 search for saddles and their ends in our DFT code, with the learned potential PET-MAD choosing the steps (68 atoms): 19,328 s on 16 vCPUs (Intel Xeon).", "search for the lowest product with the learned potential PET-MAD and D3(BJ) (68 atoms): 150 s on 16 vCPUs (AMD EPYC).", "rev-vdW-DF2 single point in our DFT code, with a search for lower electronic states, 2 runs (64 to 68 atoms): 227 to 401 s each on 16 vCPUs (Intel Xeon).", "RPBE single point in our DFT code, with a search for lower electronic states, 2 runs (64 to 68 atoms): 138 to 186 s each on 16 vCPUs (AMD EPYC).", "rev-vdW-DF2 single point of a molecule in our DFT code, with a search for lower electronic states (4 atoms): 13 s on 8 vCPUs (AMD EPYC).", "RPBE single point of a molecule in our DFT code, with a search for lower electronic states (4 atoms): 10 s on 8 vCPUs (AMD EPYC).", "rev-vdW-DF2 single points on 3 structures in our DFT code, with a search for lower electronic states (68 atoms): 1,133 s on 16 vCPUs (Intel Xeon).", "RPBE single points on 3 structures in our DFT code, with a search for lower electronic states (68 atoms): 1,095 s on 16 vCPUs (Intel Xeon).", "r²SCAN+rVV10 force constants by finite differences in our DFT code, 4 runs (64 to 68 atoms): 807 to 4,094 s each on 16 vCPUs (AMD EPYC, Intel Xeon).", "r²SCAN+rVV10 force constants by finite differences in our DFT code (4 atoms): 55 s on 8 vCPUs (AMD EPYC)."]}